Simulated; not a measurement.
{"material": "amorphous SiO₂/largely crystalline HfO₂ with an oxide layer of 75% Na and 25% In", "family": "dipole layers between amorphous silica and largely crystalline hafnia", "design": {"dopant": "In", "codopant": "Na", "share": 75}, "added_cations_1e14_per_cm2": {"In": 1.81, "Na": 5.44}, "method": "Learned potentials made this structure. NEP89 quenched the two films, and PET-MAD relaxed them, and then, with every mass set to 25 u, melted the middle of the stack at 5000 K, held it at 3200 K for 4.5 ps, cooled it to 1400 K in 9 ps and then to 100 K, and relaxed it. r²SCAN at 500 eV (PAW, Γ point, dipole correction) then relaxed it for up to 12 steps, towards 0.12 eV/Å. Atoms tagged 0 stayed where the potentials put them, and those tagged 2 moved as one body. The undoped stacks' and crystalline oxides' values were calculated beforehand in the DFT code, with the same PAW files. A threshold shift is the vacuum step of a blank, which is the same stack with a layer of HfO₂, less this stack's.", "check_against_measurements": "This method missed its check: for six elements, differences between mean shifts were 0.32 V off, where 0.25 was allowed and predicting no change gives 0.44. That supports a large change's direction, and not its size. The other quantities are unchecked. No measured shift was compared for In. No measured shift was compared for Na.", "limits": "There is no silicon channel, gate metal or fixed charge, and the layer was put at the interface by hand. The potentials have no explicit long-range electrostatics. PET-MAD's energies favour large dipoles more than r²SCAN's do, so it probably exaggerates differences between layers. The slab's free faces can set its gap. The melt's height is fixed by an assumed volume for each oxide, which the added thickness mostly repeats.", "note": "This is one small glass. Its step scatters from glass to glass by 0.6 to 1.2 V, depending on the layer, so only the mean of many is a prediction. A state's shares are as the DFT code divides it among the atoms, and another division would give other shares.", "zero_of_the_shifts": "The blank only adds HfO₂ to HfO₂, which should shift nothing, yet its vacuum step lies 0.26 ± 0.05 V from that of the stack with no layer, for an unknown cause. So the zero of these shifts is unsure by about that much, and those from the blank were mostly more negative than the measured ones.", "threshold_shift_of_all_cells_V": {"mean": -1.382, "standard_error": 0.087, "cells": 126, "mean_from_the_stack_with_no_layer": -1.115}, "r2SCAN": {"vacuum_step_hafnia_less_silica_eV": -0.195, "slab_gap_eV": 3.965, "highest_filled_state_shares": {"O": 0.94, "Si": 0.0, "Hf": 0.05, "Na": 0.01, "In": 0.0}, "lowest_empty_state_shares": {"O": 0.58, "Si": 0.11, "Hf": 0.06, "Na": 0.1, "In": 0.15}, "threshold_shift_V": -0.721, "largest_force_left_eV_per_angstrom": 0.129, "dopants": {"In": {"effective_coordination_number": 4.52, "oxygen_bond_angstrom": 2.12, "share_of_its_oxygens_on_Si": 0.5, "share_of_its_oxygens_on_Hf": 0.5}, "Na": {"effective_coordination_number": 4.11, "oxygen_bond_angstrom": 2.403, "share_of_its_oxygens_on_Si": 0.5, "share_of_its_oxygens_on_Hf": 0.5}}, "Si_O_Si_bridges": 45, "oxygens_on_one_Si": 7, "O_O_bonds": 0}, "structure_from_the_learned_potentials": {"cell_angstrom": [10.5, 10.5, 29.0], "elements": "O O O O O O O O O O Si O O Si O Si O Si Si Si O O Si O Si Si O O O O O O O O O Si Si Si Si O O O O Si Si Si Si O O O O O O Si O Si Si Si O Si Si O O O Si O O O O O O O O O Hf O O Hf O O O O Hf Hf O Hf Hf O O O O O O O Hf Hf Hf O O O Hf O O O O Hf O O O O O Hf Hf O O O O Hf O O O Hf Hf O O Hf Hf O O O Hf O Hf O O Hf Hf O Hf O Hf O O O O O O O Na O Na O Na In Na Na Na In", "tags": "11111101011001100110110011000111111010000000110010101101010001010100000021221212222211112112111112211221111222121222221121212211222221111121221111111111111111", "positions_angstrom": [[1.237, 6.683, 12.073], [3.625, 6.344, 13.205], [9.28, 10.132, 11.09], [1.258, 0.318, 10.225], [10.031, 4.955, 11.362], [0.326, 3.943, 14.026], [4.453, 9.65, 7.063], [8.878, 10.456, 13.732], [8.537, 1.467, 6.615], [9.137, 5.852, 13.5], [2.649, 5.791, 12.067], [7.376, 3.233, 5.302], [0.946, 4.693, 7.304], [4.483, 0.774, 12.026], [5.699, 0.39, 10.95], [6.876, 3.673, 9.225], [5.668, 2.308, 6.827], [5.611, 8.592, 12.413], [1.778, 1.867, 10.519], [7.638, 4.477, 6.343], [7.585, 4.626, 10.304], [7.033, 2.112, 9.671], [7.037, 1.801, 6.087], [3.736, 7.984, 9.122], [1.378, 3.149, 13.058], [10.273, 10.243, 9.836], [4.227, 7.091, 6.716], [0.634, 2.072, 6.895], [2.06, 8.692, 7.197], [9.82, 8.213, 12.863], [2.404, 4.226, 12.387], [3.514, 5.95, 10.628], [7.16, 9.073, 12.341], [0.787, 2.39, 11.706], [8.57, 4.282, 15.476], [10.15, 5.696, 7.327], [9.217, 4.28, 14.005], [1.544, 3.213, 7.633], [5.978, 0.838, 9.474], [6.539, 0.26, 5.71], [0.088, 8.867, 9.029], [5.784, 6.479, 8.692], [7.687, 3.846, 7.841], [4.573, 2.698, 7.953], [4.648, 6.637, 14.47], [4.675, 6.89, 9.909], [0.469, 8.68, 7.447], [9.09, 5.178, 6.202], [5.459, 7.589, 11.126], [5.279, 3.87, 8.867], [3.635, 6.925, 15.707], [10.352, 9.984, 6.671], [3.23, 1.51, 11.189], [8.748, 9.414, 12.529], [9.738, 0.863, 8.802], [9.98, 6.612, 12.247], [5.798, 6.813, 7.085], [8.965, 5.537, 10.307], [4.536, 1.378, 8.908], [9.944, 0.983, 7.201], [3.575, 8.362, 7.533], [5.77, 5.505, 14.702], [6.461, 5.6, 6.256], [4.264, 9.624, 12.346], [6.073, 9.755, 6.926], [5.433, 7.978, 13.9], [9.519, 5.755, 8.82], [6.605, 8.215, 6.774], [3.15, 3.108, 7.292], [6.627, 10.364, 8.342], [1.504, 2.949, 9.22], [10.481, 7.232, 6.93], [4.703, 1.466, 21.881], [9.92, 1.255, 16.067], [1.201, 8.187, 23.271], [1.198, 9.44, 21.687], [6.48, 0.214, 19.984], [6.45, 5.602, 22.17], [7.969, 2.662, 18.352], [1.203, 6.715, 21.883], [6.449, 4.227, 23.64], [8.197, 9.442, 21.688], [9.95, 5.604, 22.17], [4.703, 2.935, 23.272], [6.624, 8.135, 19.62], [1.142, 4.149, 19.445], [1.272, 2.105, 16.079], [9.433, 7.175, 16.163], [8.2, 6.718, 21.88], [10.02, 5.467, 19.915], [2.743, 2.872, 19.477], [1.204, 4.189, 21.691], [9.601, 8.111, 19.147], [5.1, 2.454, 18.672], [2.935, 6.733, 17.539], [9.84, 1.513, 18.356], [3.251, 1.281, 18.354], [2.952, 1.787, 23.698], [2.95, 4.228, 23.649], [0.534, 3.182, 17.573], [8.353, 4.257, 19.54], [9.946, 1.789, 23.698], [2.952, 7.039, 23.698], [6.391, 5.046, 19.999], [8.103, 5.688, 18.115], [6.189, 6.605, 18.382], [1.378, 7.95, 17.587], [6.45, 9.479, 23.646], [8.201, 1.47, 21.872], [4.701, 6.717, 21.879], [1.294, 0.762, 17.829], [9.948, 0.353, 22.171], [4.456, 4.135, 19.584], [6.449, 7.036, 23.697], [9.95, 7.038, 23.696], [4.707, 9.442, 21.686], [4.698, 4.19, 21.689], [2.95, 0.353, 22.17], [3.169, 10.473, 19.961], [9.999, 2.934, 19.829], [1.2, 1.465, 21.887], [4.882, 9.382, 19.595], [4.702, 8.187, 23.27], [9.82, 0.259, 20.004], [2.951, 9.48, 23.639], [8.201, 2.937, 23.267], [6.546, 1.254, 17.893], [6.563, 1.525, 15.937], [8.201, 4.194, 21.685], [6.455, 1.786, 23.695], [8.2, 8.187, 23.272], [9.949, 4.23, 23.642], [6.453, 0.35, 22.17], [2.874, 5.362, 20.07], [3.219, 1.901, 16.452], [10.199, 6.751, 17.885], [8.276, 9.423, 19.598], [4.613, 5.291, 17.958], [1.201, 2.938, 23.275], [8.25, 0.072, 17.924], [2.952, 5.6, 22.175], [9.946, 9.48, 23.643], [6.464, 7.41, 16.686], [4.85, 10.464, 17.848], [1.381, 5.458, 17.878], [4.94, 1.539, 13.296], [4.222, 7.729, 18.72], [8.487, 3.024, 13.27], [8.931, 2.304, 11.265], [8.87, 6.995, 11.005], [2.279, 8.801, 11.2], [1.923, 2.079, 14.104], [10.012, 9.237, 15.497], [7.683, 6.162, 15.623], [4.64, 0.325, 15.224], [5.155, 3.254, 14.746], [1.143, 9.32, 19.416], [8.268, 1.622, 14.82]]}, "structure_after_r2SCAN": {"cell_angstrom": [10.5, 10.5, 29.0], "elements": "O O O O O O O O O O Si O O Si O Si O Si Si Si O O Si O Si Si O O O O O O O O O Si Si Si Si O O O O Si Si Si Si O O O O O O Si O Si Si Si O Si Si O O O Si O O O O O O O O O Hf O O Hf O O O O Hf Hf O Hf Hf O O O O O O O Hf Hf Hf O O O Hf O O O O Hf O O O O O Hf Hf O O O O Hf O O O Hf Hf O O Hf Hf O O O Hf O Hf O O Hf Hf O Hf O Hf O O O O O O O Na O Na O Na In Na Na Na In", "tags": "11111101011001100110110011000111111010000000110010101101010001010100000021221212222211112112111112211221111222121222221121212211222221111121221111111111111111", "positions_angstrom": [[1.382, 6.681, 12.12], [3.769, 6.326, 13.224], [9.378, 10.23, 11.095], [1.331, 0.347, 10.156], [10.168, 5.01, 11.298], [0.57, 3.898, 14.065], [4.453, 9.65, 7.063], [8.99, 10.48, 13.744], [8.537, 1.467, 6.615], [9.409, 5.901, 13.485], [2.8, 5.793, 12.062], [7.376, 3.233, 5.302], [0.946, 4.693, 7.304], [4.539, 0.825, 12.032], [5.687, 0.319, 10.923], [6.876, 3.673, 9.225], [5.668, 2.308, 6.827], [5.722, 8.694, 12.369], [1.84, 1.862, 10.488], [7.638, 4.477, 6.343], [7.645, 4.591, 10.307], [7.023, 2.11, 9.673], [7.037, 1.801, 6.087], [3.736, 7.984, 9.122], [1.542, 3.11, 12.982], [10.357, 10.257, 9.822], [4.227, 7.091, 6.716], [0.634, 2.072, 6.895], [2.06, 8.692, 7.197], [10.013, 8.288, 12.726], [2.54, 4.219, 12.339], [3.66, 5.932, 10.647], [7.288, 9.148, 12.294], [0.847, 2.414, 11.662], [8.743, 4.303, 15.367], [10.15, 5.696, 7.327], [9.468, 4.323, 13.935], [1.544, 3.213, 7.633], [5.978, 0.838, 9.474], [6.539, 0.26, 5.71], [0.088, 8.867, 9.029], [5.784, 6.479, 8.692], [7.687, 3.846, 7.841], [4.573, 2.698, 7.953], [4.859, 6.682, 14.431], [4.709, 6.959, 9.91], [0.469, 8.68, 7.447], [9.09, 5.178, 6.202], [5.512, 7.735, 11.068], [5.279, 3.87, 8.867], [3.875, 7.098, 15.645], [10.352, 9.984, 6.671], [3.284, 1.551, 11.194], [8.874, 9.472, 12.506], [9.738, 0.863, 8.802], [10.132, 6.646, 12.176], [5.798, 6.813, 7.085], [9.005, 5.538, 10.316], [4.536, 1.378, 8.908], [9.944, 0.983, 7.201], [3.575, 8.362, 7.533], [5.987, 5.57, 14.708], [6.461, 5.6, 6.256], [4.351, 9.712, 12.512], [6.073, 9.755, 6.926], [5.627, 7.985, 13.807], [9.519, 5.755, 8.82], [6.605, 8.215, 6.774], [3.15, 3.108, 7.292], [6.627, 10.364, 8.342], [1.504, 2.949, 9.22], [10.481, 7.232, 6.93], [5.015, 1.807, 21.67], [10.124, 1.466, 15.952], [1.512, 8.528, 23.06], [1.51, 9.782, 21.477], [6.769, 0.533, 19.765], [6.761, 5.943, 21.96], [8.239, 2.926, 18.208], [1.515, 7.056, 21.672], [6.761, 4.568, 23.43], [8.508, 9.784, 21.477], [10.262, 5.945, 21.96], [5.014, 3.276, 23.062], [6.921, 8.454, 19.433], [1.424, 4.415, 19.252], [1.493, 2.316, 15.909], [9.755, 7.308, 15.951], [8.512, 7.059, 21.67], [10.32, 5.782, 19.677], [3.047, 3.194, 19.295], [1.515, 4.53, 21.48], [9.831, 8.421, 18.819], [5.383, 2.761, 18.482], [3.238, 6.915, 17.503], [10.094, 1.807, 18.18], [3.535, 1.61, 18.153], [3.264, 2.128, 23.488], [3.262, 4.569, 23.438], [0.755, 3.43, 17.397], [8.648, 4.547, 19.347], [10.257, 2.13, 23.487], [3.264, 7.38, 23.488], [6.704, 5.387, 19.804], [8.384, 5.91, 17.881], [6.502, 6.929, 18.189], [1.718, 8.169, 17.523], [6.762, 9.82, 23.435], [8.512, 1.812, 21.661], [5.012, 7.058, 21.668], [1.59, 1.04, 17.616], [10.26, 0.694, 21.961], [4.772, 4.442, 19.392], [6.761, 7.377, 23.487], [10.262, 7.38, 23.486], [5.018, 9.783, 21.475], [5.009, 4.531, 21.479], [3.262, 0.694, 21.96], [3.468, 10.808, 19.764], [10.284, 3.231, 19.666], [1.511, 1.806, 21.677], [5.163, 9.69, 19.402], [5.014, 8.528, 23.06], [10.114, 0.552, 19.798], [3.262, 9.821, 23.429], [8.512, 3.278, 23.056], [6.812, 1.539, 17.746], [6.773, 1.715, 15.78], [8.512, 4.536, 21.474], [6.767, 2.127, 23.484], [8.511, 8.528, 23.061], [10.26, 4.571, 23.431], [6.764, 0.691, 21.959], [3.185, 5.719, 19.803], [3.468, 2.308, 16.275], [10.536, 6.992, 17.684], [8.561, 9.715, 19.413], [4.98, 5.567, 17.767], [1.512, 3.279, 23.064], [8.505, 0.325, 17.714], [3.263, 5.941, 21.964], [10.257, 9.821, 23.432], [6.869, 7.71, 16.488], [5.104, 10.764, 17.647], [1.67, 5.651, 17.647], [5.103, 1.675, 13.205], [4.575, 8.016, 18.542], [8.769, 3.112, 13.115], [9.019, 2.289, 11.126], [8.898, 6.984, 11.031], [1.902, 8.858, 12.917], [2.094, 1.958, 13.934], [9.434, 9.54, 15.867], [7.97, 6.247, 15.539], [4.946, 0.395, 15.141], [5.264, 3.333, 14.769], [1.43, 9.641, 19.217], [8.481, 1.787, 14.696]]}, "run_times": ["melt and quench of 2 cells with the learned potential PET-MAD, 64 runs (158 atoms): 2,750 to 7,012 s each on 4 vCPUs (AMD EPYC, Intel Xeon).", "r²SCAN relaxation, 126 runs (158 atoms): 117 to 786 s each on 16 vCPUs (AMD EPYC, Intel Xeon).", "HSE06 single point, 4 runs (158 atoms): 365 to 646 s each on 16 vCPUs (AMD EPYC)."]}